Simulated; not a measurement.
{"what": "Decomposition of NbCl4 in the gas", "formula": "NbCl4", "about": "The first step by which one uncharged molecule falls into two, in the gas, which competes with atomic layer deposition. Routes of several steps, chains of radicals, reactions between molecules and those on surfaces weren't searched, and any of them can be far faster. The molecule is a precursor, a co-reactant or a possible by-product of a cycle that deposits a conductor, and may never have been made. Formulas show which atoms are joined, and no multiple bonds.", "method": {"program": "The DFT code, in Gaussian basis sets, with all electrons and scalar relativity (X2C), but for the values that are marked as in plane waves.", "search": "The learned potential OrbMol-v2 searched each species' shapes, conformers and spins. It also ranked the breaking of every bond outside a ring, and the usual eliminations, in which an atom or group moves through a ring of up to six to another that then leaves. It sought the saddles of up to six with low products. DFT followed the loss of each ligand from a metal, and what the potential found likeliest of the rest. Retro-ene steps, those that break two bonds of a ring, and most within one alkyl group weren't searched.", "structures": "The lowest few forms of each low spin, and the saddles, were relaxed in PBE0-D3(BJ), which also gave the harmonic vibrations. That used x2c-TZVPPall on C and H, and the energies' basis on other atoms.", "energies": "Single points on those structures, each with a search for lower electronic states, in x2c-TZVPPall (quadruple zeta from K on) with added diffuse functions, and with no counterpoise correction. Open shells are unrestricted, and so is a singlet where that lowers it. Each species has the spin that is lowest in ωB97M-V, which is the main method, and a saddle has the molecule's. ωB97M(2) is a double hybrid, which can fail badly for a partly filled d shell.", "CCSD(T)": "On restricted Hartree–Fock orbitals, in x2c-TZVPPall, plus MP2's change on going to x2c-QZVPPall with added diffuse functions. Hf to Hg instead have cc-pwCVTZ-PP and cc-pwCVQZ-PP, with core potentials. The valence is correlated, with any shells just under it. It isn't extrapolated to a complete basis.", "plane_waves": "Four functionals that are used on metals' surfaces are shown for comparison, and enter no rate. They are PAW single points on the same structures and spins, with 10 Å or more between periodic images, and cutoffs centred on 510 or 570 eV. RPBE has no dispersion, and optB88-vdW is close kin to rev-vdW-DF2, so their agreement shows little.", "thermal_terms": "An ideal gas of rigid rotors with unscaled harmonic vibrations, in one conformer. The entropy of modes under about 100 cm⁻¹ is damped by Grimme's formula. All the methods share these terms, and the spin–orbit shift.", "charges_and_bond_orders": "Intrinsic charges come from the DFT code's own form of intrinsic atomic orbitals, and bond orders are Wiberg–Mayer indices in similar orbitals.", "rates": "A channel with a saddle has transition-state theory's rate, with no tunnelling. One without is a rough ceiling, as no path was calculated: the equilibrium constant, times the rate at which its products would rejoin at every collision of hard spheres 5 Å across. That ceiling and kT/h cap every channel. A barrier to rejoining, a change of spin or the need to line up can make the real rate lower by powers of ten. Each is then slowed to 100 Pa of N2 by Lindemann and Hinshelwood's formula, with strong collisions and harmonic states. They're forward rates alone, and an error of 10 kJ/mol changes one 8-fold at 300 °C. The shared entropies' error can be tenfold too, and isn't in the spread."}, "check_against_measurements": "On 30 measured transition metals' bond enthalpies (nearly all to F, Cl or methyl, and none of them to Zr or Hf), ωB97M-V is off by a mean of 18 kJ/mol (4.8%), and passes the marks that were set beforehand. Those had too few cases like this molecule's fastest channel to check it. Against 5 measured rates of silanes' and aluminium alkyls' eliminations at high pressure, the rates were off by a mean factor of 18.1 in ωB97M-V, 19.8 in PBE0-D3(BJ) and 86.0 in r²SCAN-D4. As free-energy barriers, in ωB97M-V, 8 differences between them of over 0.2 eV (0.68 on average) were 29% off, and 100% had the right sign. So ωB97M-V missed our pass mark (tenfold, with differences under 50% off and 85% right in sign). No transition metal's rate was checked, nor the slowing at low pressure.", "searched": {"starts_of_the_molecule": 20, "channels_ranked_by_the_learned_potential": 2, "saddles_sought": 0, "saddles_that_it_found": 0}, "channels": [{"reaction": "NbCl4 → NbCl3 + Cl", "how": "a ligand leaves the metal", "products_less_the_molecule": {"enthalpy_at_298_K_kJ_per_mol": {"ωB97M-V": 396.1, "PBE0-D3(BJ)": 402.4, "r²SCAN-D4": 414.7, "ωB97M(2)": 399.4, "CCSD(T)": 392.9}, "agreement": "They agree on its sign, and span 22 kJ/mol, or 5% of ωB97M-V's.", "the_same_in_plane_waves": {"rev-vdW-DF2": 423.3, "r²SCAN+rVV10": 417.0, "optB88-vdW": 418.9, "RPBE": 390.4}, "spin–orbit_shift_within_those_kJ_per_mol (self-consistent two-component PBE0's)": -3.9, "PBE0-D3(BJ)_entropy_at_298_K_and_1_bar_J_per_mol_K": 142}, "ceiling_on_the_forward_rate_at_300_°C": {"log10_per_s_in_100_Pa_of_N2": {"ωB97M-V": -19.4, "PBE0-D3(BJ)": -19.9, "r²SCAN-D4": -21.0, "ωB97M(2)": -19.7, "CCSD(T)": -19.1}, "in_ωB97M-V": {"at_high_pressure": {"log10_per_s": -18.8, "Arrhenius_energy_kJ_per_mol": 394, "log10_of_the_prefactor_per_s": 17.1}, "log10_of_the_share_of_10_Pa_of_this_reactant_that_this_step_alone_would_split_at_equilibrium": -12.3}}}], "these_channels_together": {"conditions": "10 Pa of the vapour in 100 Pa of N2. In ωB97M-V at 300 °C the fastest is NbCl4 → NbCl3 + Cl, which has only a ceiling. It's for single molecules, with no oligomer counted.", "fastest_of_them_at_300_°C": "the same in every method", "log10_of_the_ceiling_on_the_forward_rate_per_s": {"100 °C": {"ωB97M-V": -38.2, "PBE0-D3(BJ)": -39.1, "r²SCAN-D4": -40.8, "ωB97M(2)": -38.7, "CCSD(T)": -37.8}, "200 °C": {"ωB97M-V": -26.7, "PBE0-D3(BJ)": -27.4, "r²SCAN-D4": -28.7, "ωB97M(2)": -27.1, "CCSD(T)": -26.4}, "300 °C": {"ωB97M-V": -19.4, "PBE0-D3(BJ)": -19.9, "r²SCAN-D4": -21.0, "ωB97M(2)": -19.7, "CCSD(T)": -19.1}, "400 °C": {"ωB97M-V": -14.4, "PBE0-D3(BJ)": -14.9, "r²SCAN-D4": -15.7, "ωB97M(2)": -14.7, "CCSD(T)": -14.2}}, "spread_across_methods_in_powers_of_ten": {"100 °C": 3.0, "200 °C": 2.3, "300 °C": 1.9, "400 °C": 1.5}, "°C_at_which_the_ceiling_on_the_forward_rate_reaches_0.01_per_s": {"ωB97M-V": "over 800", "PBE0-D3(BJ)": "over 800", "r²SCAN-D4": "over 800", "ωB97M(2)": "over 800", "CCSD(T)": "over 800"}, "°C_at_which_NbCl4 → NbCl3 + Cl_alone_would_split_1%_of_10_Pa_of_its_reactant_at_equilibrium": {"ωB97M-V": "over 800", "PBE0-D3(BJ)": "over 800", "r²SCAN-D4": "over 800", "ωB97M(2)": "over 800", "CCSD(T)": "over 800"}}, "species": [{"species": "NbCl4", "spin_in_ωB97M-V": "doublet", "spins_relaxed_in_DFT": ["doublet"], "in_PBE0-D3(BJ)": {"ligands": [{"ligand": "Cl", "count": 4, "distances_Å": {"Nb–Cl": [2.266]}, "summed_bond_order": 1.05, "intrinsic_charge_e": -0.29}], "centre's_charge_e": {"intrinsic": 1.18, "Bader": 2.12}, "dipole_moment_D": 0.0, "highest_filled_level_eV": -6.36, "orbital_gap_eV": 2.58, "zero_point_energy_kJ_per_mol": 13.0, "entropy_at_298_K_J_per_mol_K": 378, "atoms_Å": "Nb 0.000 0.000 0.000; Cl -1.116 1.391 1.398; Cl -1.529 -0.688 -1.524; Cl 1.707 0.873 -1.208; Cl 0.937 -1.577 1.330"}}, {"species": "NbCl3", "spin_in_ωB97M-V": "triplet", "spins_relaxed_in_DFT": ["singlet", "triplet"], "other_low_spins'_electronic_energies_over_it_kJ_per_mol": {"broken-symmetry singlet": {"ωB97M-V": 16.1, "PBE0-D3(BJ)": 22.2, "r²SCAN-D4": 16.5, "ωB97M(2)": 19.9}}, "in_PBE0-D3(BJ)": {"ligands": [{"ligand": "Cl", "count": 1, "distances_Å": {"Nb–Cl": [2.264]}, "summed_bond_order": 1.05, "intrinsic_charge_e": -0.32}, {"ligand": "Cl", "count": 2, "distances_Å": {"Nb–Cl": [2.283]}, "summed_bond_order": 1.01, "intrinsic_charge_e": -0.35}], "centre's_charge_e": {"intrinsic": 1.02, "Bader": 1.74}, "atoms_Å": "Nb 0.000 0.000 0.000; Cl 0.502 1.075 1.929; Cl -1.955 0.233 -1.155; Cl 1.372 -1.476 -1.072"}}, {"species": "Cl", "spin_in_ωB97M-V": "doublet"}], "relaxed_again_in_plane_waves": {"method": "From the same search, relaxed in rev-vdW-DF2 with the spin held, and with vibrations by finite differences. Its entropy is harmonic, at 1 bar, with softer modes raised to 50 cm⁻¹.", "species": [{"species": "NbCl4", "in_rev-vdW-DF2": {"spin": "doublet", "entropy_at_298_K_J_per_mol_K": 387, "wavenumbers_cm⁻¹_(imaginary_as_negative)": "74 88 101 106 106 373 401 425 426"}}]}, "run_times": ["search over shapes, conformers and spins, with the learned potential OrbMol-v2, 2 runs (4 to 5 atoms): 28 to 37 s each on 4 vCPUs (AMD EPYC).", "rev-vdW-DF2 relaxations and vibrations in plane waves, in the DFT code (5 atoms): 1,608 s on 8 vCPUs (AMD EPYC).", "single points in four functionals in plane waves, in the DFT code, 4 runs (1 to 5 atoms): 119 to 276 s each on 8 vCPUs (AMD EPYC).", "PBE0-D3(BJ) relaxations and vibrations, in the DFT code, 3 runs (1 to 5 atoms): 5 to 1,984 s each on 4 vCPUs (AMD EPYC).", "single points in four functionals, with PBE0's charges and bond orders, in the DFT code, 4 runs (1 to 5 atoms): 4 to 163 s each on 4 vCPUs (AMD EPYC).", "survey of the ways to fall apart, with the learned potential OrbMol-v2 (5 atoms): 24 s on 4 vCPUs (AMD EPYC).", "PBE0 single points without and with spin–orbit coupling, in the DFT code, 3 runs (2 to 5 atoms): 3 to 73 s each on 4 vCPUs (AMD EPYC).", "CCSD(T) in a triple-zeta basis, and MP2 in a quadruple-zeta one, in the DFT code, 2 runs (4 to 5 atoms): 165 to 398 s each on 8 vCPUs (AMD EPYC).", "CCSD(T) in a triple-zeta basis, and MP2 in a quadruple-zeta one, in the DFT code (1 atoms): 3 s on 4 vCPUs (AMD EPYC)."]}